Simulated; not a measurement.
{"formula": "Am2(CN2)Cl2", "space_group": "C2/m", "property": "refractive index and optical absorption", "method": {"name": "r²SCAN by independent particles, moved to HSE06's gap, without excitons, local fields, phonons or spin–orbit coupling", "program": "dft", "known_error": "In our test on PbTe, whose gap spin–orbit coupling nearly closes, this method falsely made it a solar cell of 28% efficiency."}, "notes": ["Spin–orbit coupling, which is left out, splits a partly filled f shell, and may change the gap and this spectrum markedly.", "The onsets share the error of HSE06's gap. We have no test on such magnets, and in our tests on four magnetic dioxides of actinides HSE06 missed the measured gap by 0.3 eV on average.", "Coordinates of k are in the reciprocal axes of the conventional cell.", "The remaining notes are on the crystal's structure and ground state.", "Nearly all the compounds of Am from which the hull is built are copies of like elements' compounds, so a missing competing phase is likelier than usual.", "A partly filled 5f shell has several states in r²SCAN, and a calculation can end in one that is up to 0.1 eV per atom above the lowest, with another gap and another ranking of the magnetic orders. In our tests against measurement, r²SCAN bound trivalent americium too weakly, by about 0.8 eV for each Am atom, and tetravalent by 0.4. So it can make americium divalent where it really isn't.", "The ground state's moments on americium are the spins alone, without the orbital moments that spin–orbit coupling brings. In trivalent americium, the usual kind, the orbital moment cancels the spin, so americium may really have no moment.", "r²SCAN puts the filled 5f levels of americium too high and the empty ones too low, so the real gap may be much wider than r²SCAN's, as it was by 1.5 to 2 eV in our tests of three dioxides.", "The ground state's two gaps alone don't show whether spin–orbit coupling has inverted the bands.", "With spin–orbit coupling a gap in r²SCAN is usually too narrow, unless the bands are inverted, so it needn't be nearer the real one than the gap without.", "r²SCAN can choose the wrong magnetic order, or give one to a crystal that really has none."], "caution": "Some of these results are doubtful; see the notes after them.", "values": {"refractive_index_at_long_wavelengths": 2.23, "electronic_permittivity": 4.97, "refractive_index_at_589_nm": 2.64, "refractive_index_at_589_nm_by_polarisation": {"at 22° from c": 2.5, "along b": 2.65, "at 13° from a": 2.78}, "birefringence_at_long_wavelengths": 0.24, "birefringence_at_589_nm": 0.275, "abbe_number": null, "onset_of_direct_absorption_at_1_per_μm_eV": 2.25, "onset_above_band_gap_eV": 0.33, "onset_of_direct_absorption_at_10_per_μm_eV": 2.36, "direct_absorption_at_589_nm_per_μm": 0.12, "efficiency_of_an_ideal_solar_cell_0.5_μm_thick_by_direct_absorption_percent": 15.3}, "structure": {"cell": {"a": 9.704, "b": 4.153, "c": 7.167, "beta": 98.71}, "sites": [["Am", "4i", 0.3203, 0, 0.2312], ["C", "2a", 0, 0, 0], ["N", "4i", 0.1153, 0, 0.9479], ["Cl", "4i", 0.3725, 0, 0.6512]], "relaxed_in": "r²SCAN", "starting_structure": "a guess, made by putting other elements into another crystal's structure, with its cell estimated from like compounds, by learned potentials and a fit to DFT's volumes"}, "ground_state": {"method": "r²SCAN", "program": "dft", "energy_above_hull_meV_per_atom": 0, "magnetic_order": "ferromagnetic", "kind_of_order_is_decided_in_this_method": false}, "notes_on_the_results": {"notes": ["Spin–orbit coupling takes much of r²SCAN's gap, so this spectrum, which lacks it, may be far from the real one.", "Every transition is moved up by 1.17 eV, which makes the least direct gap 2.02 eV, as in HSE06. The band gap in HSE06 is 1.92 eV, and without phonons nothing is absorbed between the two.", "The transition across r²SCAN's least direct gap, at the zone-boundary point k = (1, 0, 0), is forbidden or nearly so: its Kane energy 2|p|²/m is under 0.01 eV. No transition at that point up to 3.0 eV higher has a mean Kane energy of 1 eV.", "The polarisations' onsets lie close together: their spread, from where one reaches 1 per μm to where all do, is 0.04 eV.", "Up to 9 eV, the mean ε₂, smoothed by 0.1 eV, has peaks of 5.3 at 2.6 eV and 2.3 at 4.3 eV.", "Light of 589 nm lies above the direct gap, so the index there is the real part of a complex one, which we haven't tested and which can change fast with the wavelength. The mean index rises by 0.3801 from 656 to 486 nm, for an Abbe number of 4.3, which doesn't count, since the crystal absorbs at or near those wavelengths.", "Sunlight (AM1.5G) offers 16.5 mA/cm² above the band gap of 1.92 eV, of which a film 500 nm thick on a mirror, with no reflection at its front, absorbs 10.4 by direct transitions. With only the radiative loss of a perfect absorber with that gap, a film's efficiency would be 15.3%. That is as uncertain as the absorption near the edge.", "The shift exceeds the gap that it corrects, so the strength of the absorption near the edge is uncertain. Where that absorption is strong, the index is uncertain too, even at long wavelengths. In a magnet one shift for all transitions is crude, and those within an ion's own shell, which colour many such crystals, are missing. Local fields, which are strong in a molecule or a molecular ion, would lower the index most along its bonds, and can halve the birefringence. With Am, spin–orbit coupling could lower the edge by anything from almost nothing to about 1.2 eV, and no value from this spectrum is corrected for that. If p, d or f levels of Am form a band edge, spin–orbit coupling mixes them, which can brighten a weak or forbidden transition, though not one that parity forbids. r²SCAN misplaces the f levels of Am, so the transitions from or to them are unreliable.", "The remaining notes are on the crystal's structure and ground state.", "The magnetic order is undecided, since the lowest states are too close to rank with confidence.", "The gap depends on the order: in r²SCAN and on the same k-points, another state, with opposed spins and no net moment, has a gap that is 0.16 eV wider."]}, "run_times": {"this_property": ["HSE06 single point with band energies (7 atoms, 50 k-points, bands at 6 k-points, spin-polarised): 91 s on 16 vCPUs (Intel Xeon).", "PBEsol+U single point (7 atoms, 24 k-points, spin-polarised): 13 s on 4 vCPUs (Intel Xeon).", "HSE06 single point (7 atoms, 50 k-points, spin-polarised): 65 s on 16 vCPUs (Intel Xeon).", "r²SCAN single point with independent-particle optics, 2 runs (7 atoms, 320 k-points, spin-polarised): 39 s (1 k-point for the optics, 35 empty bands) and 5.2 min (52 empty bands, k·p interpolation between the k-points) on 16 vCPUs (Intel Xeon).", "Together these used 2.3 vCPU-hours."]}}